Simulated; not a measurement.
{"formula": "RbAgGeF6", "space_group": "P312", "property": "Bader charges", "method": {"name": "r²SCAN, with Bader's analysis of the density", "program": "our DFT code", "known_error": "In our tests on over 100 crystals, our DFT code's and VASP's mean charges of an element differed by 0.01 e in the median, and by about 0.3 e at most, in perchlorates, where our DFT code's match a calculation with all the electrons."}, "notes": ["A Bader charge is not an oxidation state: in a salt it's usually smaller, and in an alloy it also counts how the atoms share the space.", "Our own script averages the atoms' charges, and gives any maximum of the density on a bond between two like atoms of a non-metal or metalloid to those atoms.", "The remaining notes are on the crystal's structure and ground state.", "r²SCAN puts Cu's and Ag's filled d levels too high, so such a compound's gap is typically 1 to 2 eV too narrow, and can close."], "values": {"mean_charges_e": {"Rb": 0.94, "Ag": 0.8, "Ge": 2.79, "F": -0.76}, "mean_basin_volumes_Å3": {"Rb": 27.7, "Ag": 21.9, "Ge": 5.5, "F": 16.1}}, "structure": {"cell": {"a": 5.867, "c": 5.489}, "sites": [["Rb", "1a", 0, 0, 0], ["Ag", "1d", "1/3", "2/3", 0.5], ["Ge", "1f", "2/3", "1/3", 0.5], ["F", "6l", 0.4164, 0.0792, 0.689]], "relaxed_in": "r²SCAN", "starting_structure": "a calculated one from the Alexandria database"}, "ground_state": {"method": "r²SCAN", "program": "our DFT code", "energy_above_hull_meV_per_atom": 23, "magnetic_order": "none"}, "notes_on_the_results": {"notes": ["The basins leave out 7% of the cell, where the density is under 0.001 electrons per bohr³."]}, "run_times": {"this_property": ["Our DFT code, r²SCAN single point with Bader charges (9 atoms, 7×7×7 k-mesh): 28 s on 4 vCPUs (Intel Xeon)."]}}